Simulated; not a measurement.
{"formula": "SiB3", "space_group": "Imma", "property": "core-level binding energy in X-ray photoemission", "of": {"line": "B 1s"}, "method": {"name": "HSE06 without the valence electrons' spin–orbit coupling, with a core electron taken out of one atom in a supercell of 96 atoms, and the valence electrons relaxed (ΔSCF)", "program": "dft", "known_error": "In our tests without moments, this calculation in HSE06 missed 25 measured lines of B to Ti by 0.45 eV on average, mostly on the low side."}, "notes": ["The hole leaves the supercell charged. The DFT code adds 0.19 eV for its periodic images, with the electrons' permittivity of 8.5 to 11.9 that it gives in r²SCAN.", "Counted from the valence band's top, an energy tells as much of that top as of the atom's charge, and a spectrum that is counted from the Fermi level would lie higher.", "The sites of B are numbered as the structure lists them, and a value without a site is the mean over its atoms.", "The energies are the calculation's own, with no measured line to set their scale. In the supercell, the DFT code's search for a lower state of the electrons was off. Satellites, vibrations and surfaces are left out.", "The remaining notes are on the crystal's structure and ground state.", "The gap in r²SCAN is typically 20 to 30% too narrow, by our tests."], "values": {"binding_energy_from_the_valence_band_top_eV": 186.19, "binding_energy_from_the_valence_band_top_by_site_eV": {"B1": 186.15, "B2": 186.1, "B3": 186.34, "B4": 186.1}, "counted_from": "the valence band's top"}, "structure": {"cell": {"a": 8.363, "b": 12.555, "c": 6.205}, "sites": [["Si", "8h", 0, 0.1545, 0.0025], ["Si", "8i", 0.2315, 0.25, 0.5637], ["B", "8h", 0, 0.0691, 0.7286], ["B", "8h", 0, 0.0744, 0.2764], ["B", "16j", 0.1107, 0.1126, 0.5027], ["B", "16j", 0.1749, 0.0016, 0.3447]], "relaxed_in": "r²SCAN", "starting_structure": "a calculated one from the Materials Project"}, "ground_state": {"method": "r²SCAN", "program": "dft", "energy_above_hull_meV_per_atom": 0, "magnetic_order": "none"}, "notes_on_the_results": {"notes": ["The same calculation in plain r²SCAN gives a mean of 186.99 eV. Part of that difference is the core's own, and alike in all of the element's crystals."]}, "run_times": {"this_property": ["HSE06 single point (32 atoms, 48 k-points): 22 s on 16 vCPUs (AMD EPYC).", "r²SCAN DFPT permittivity and Born charges with their ground state (32 atoms, 72 k-points, further k-points of its own for the field's response): 21 s on 16 vCPUs (AMD EPYC).", "pydefect, image-charge correction: 1 s on 4 vCPUs (AMD EPYC).", "HSE06 ΔSCF core-level binding energy from a ground state and a spin-polarised core-hole run, 4 runs (96 atoms, 16 k-points): 15 to 52 min each on 32 vCPUs, summing to 2.1 h.", "r²SCAN single point (32 atoms, 48 k-points): 7 s on 4 vCPUs (AMD EPYC).", "r²SCAN ΔSCF core-level binding energy from a ground state and a spin-polarised core-hole run, 4 runs (96 atoms, 16 k-points): 2.0 to 2.6 min each on 16 vCPUs (AMD EPYC), summing to 9.1 min.", "Together these used 71 vCPU-hours."]}}